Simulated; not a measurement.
{"formula": "Zn2CoF6", "space_group": "R3", "property": "Bader charges", "method": {"name": "r²SCAN+U (U = 2.3 eV on Co), with Bader's analysis of the density", "program": "our DFT code", "known_error": "In our tests on over 100 crystals, our DFT code's and VASP's mean charges of an element differed by 0.01 e in the median, and by about 0.3 e at most, in perchlorates, where our DFT code's match a calculation with all the electrons."}, "notes": ["A Bader charge is not an oxidation state: in a salt it's usually smaller, and in an alloy it also counts how the atoms share the space.", "Our own script averages the atoms' charges, and gives any maximum of the density on a bond between two like atoms of a non-metal or metalloid to those atoms.", "The remaining notes are on the crystal's structure and ground state.", "In our tests on five chlorides and bromides, the gap in r²SCAN with a U was up to 1.5 eV too narrow. We have tested no fluoride, whose gap may be several eV too narrow.", "r²SCAN+U can choose the wrong magnetic order, or give one to a crystal that really has none."], "caution": "The crystal's structure or ground state is in some doubt; see the notes after the results.", "structure": {"cell": {"a": 5.242, "c": 14.018}, "sites": [["Zn", "3a", 0, 0, 0], ["Zn", "3a", 0, 0, 0.2005], ["Co", "3a", 0, 0, 0.5038], ["F", "9b", 0.0005, 0.3474, 0.258], ["F", "9b", 0.0256, 0.6291, 0.7664]], "relaxed_in": "r²SCAN+U (U = 2.3 eV on Co)", "starting_structure": "a calculated one from the Alexandria database"}, "values": {"mean_charges_e": {"Zn": 1.52, "Co": 1.56, "F": -0.77}, "mean_basin_volumes_Å3": {"Zn": 8.8, "Co": 9.3, "F": 13.9}}, "ground_state": {"method": "r²SCAN+U", "program": "our DFT code", "energy_above_hull_meV_per_atom": 72, "magnetic_order": "antiferromagnetic", "kind_of_order_is_decided_in_this_method": false}, "notes_on_the_results": {"notes": ["The remaining notes are on the crystal's structure and ground state.", "The magnetic order is undecided, since the lowest states are too close to rank with confidence.", "The gap depends on the order: in r²SCAN+U and on the same k-points, another state, with a net moment of 3.0 μB per formula unit, has a gap that is 0.08 eV narrower."]}, "run_times": {"this_property": ["Our DFT code, r²SCAN+U single point with Bader charges (18 atoms, 216 k-points, spin-polarised): 96 s on 16 vCPUs (AMD EPYC)."]}}